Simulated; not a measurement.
{"formula": "Sr4Ca4Mn7FeO24", "space_group": "Cm", "property": "orbital make-up of the electronic states", "method": {"name": "r²SCAN+U (U = 1.7 eV on Mn and 2.5 eV on Fe), with Löwdin's projections of the states", "program": "our DFT code", "known_error": "In our tests on eleven compounds of Cr to Ni, VASP's U, which acts on other orbitals than our DFT code's, gave the d states 1 to 9 points more of the valence edge, in one made the lowest empty state another band's, and moved the d states' centre up by up to 0.4 eV and the anion's p down by up to 0.6 in the five where those were compared, while another choice of orbitals often changes a share by 10 to 60% of itself."}, "notes": ["Our DFT code projects the states on free atoms' orbitals, made orthogonal by Löwdin's method, and our own script averages over energy, so counts and shares are approximate.", "A shell's centre is the mean energy of the middle 80% of its filled states, over all its element's atoms, and its marks are the means around their 10% and 90% points. Its count includes its share of the bonds, so a formally empty shell has one too.", "What a shell has below the lowest energy that is counted, as in the 2s bands of N, O and F, is left out, so its count can be short.", "Energies are from the Fermi level, and states are counted down to −12 eV. A shell may have gaps between its marks, so its centre is a mean and needn't be a level. Weight in a distant band can pull a mark far out, and the centre too.", "The U lowers the filled states of the shell that it acts on and raises the empty ones, so these figures depend on its size.", "Densities of states are of both spins, and are converged to about 5%, except beside narrow peaks and in dips. Those at the Fermi level are averaged over about 0.1 eV, so beside a steep edge they take in its tail.", "The rest of the states lies in shells that aren't named, such as most elements' outer s, or in no orbital, as between the atoms. Most metals' empty p shells aren't projected on, so their neighbours' counts and shares take in part of that weight.", "The empty d shells of Sr and Ca are projected on for the shares, and not for the counts.", "The d shells of Sr and Ca are wide enough to take in part of the neighbours' states, so their weight at the Fermi level can be too high.", "The remaining notes are on the crystal's structure and ground state.", "r²SCAN+U can choose the wrong magnetic order, or give one to a crystal that really has none."], "caution": "The crystal's structure or ground state is in some doubt; see the notes after the results.", "values": {"filled_shells": {"Mn 3d": {"electrons_per_atom": 4.8, "centre_eV": -4.22, "lower_mark_eV": -5.6, "upper_mark_eV": -1.2}, "Fe 3d": {"electrons_per_atom": 5.6, "centre_eV": -5.77, "lower_mark_eV": -6.9, "upper_mark_eV": -1.8}, "O 2p": {"electrons_per_atom": 5.1, "centre_eV": -2.52, "lower_mark_eV": -5.3, "upper_mark_eV": -0.6}}, "states_at_the_fermi_level_per_eV_per_atom": 0.046, "mean_states_per_eV_per_atom_in_ranges_from_the_fermi_level": {"−1.5 to 0 eV": 0.89, "−0.3 to 0 eV": 0.18, "0 to 0.3 eV": 0.036, "0 to 1.5 eV": 0.042}, "shares_at_the_fermi_level_percent": {"O 2p": 76, "Fe 3d": 11, "Mn 3d": 8, "Sr 4d": 1, "Ca 3d": 1, "the rest": 4}, "states_at_the_fermi_level_per_eV_per_atom_of_its_element": {"Sr 4d": 0.003, "Ca 3d": 0.003, "Mn 3d": 0.021, "Fe 3d": 0.2, "O 2p": 0.058}}, "structure": {"cell": {"a": 10.739, "b": 10.648, "c": 7.515, "beta": 90}, "sites": [["Sr", "2a", 0, 0, 0], ["Sr", "2a", 0.5008, 0, 0.4999], ["Sr", "4b", 0.2494, 0.2494, -0.0001], ["Ca", "2a", -0.0023, 0, 0.499], ["Ca", "2a", 0.5058, 0, 0.0001], ["Ca", "4b", 0.2519, 0.2488, 0.4995], ["Mn", "2a", 0.2501, 0, 0.2521], ["Mn", "2a", 0.25, 0, 0.7476], ["Mn", "2a", 0.7501, 0, 0.252], ["Mn", "4b", 0.0007, 0.25, 0.252], ["Mn", "4b", 0.0006, 0.2498, 0.7478], ["Fe", "2a", 0.75, 0, 0.7477], ["O", "2a", 0.2189, 0, 0.4998], ["O", "2a", 0.2821, 0, -0.0001], ["O", "2a", 0.7704, 0, 0.001], ["O", "2a", 0.729, 0, 0.4986], ["O", "4b", 0.0311, 0.2464, 0.4994], ["O", "4b", -0.0213, 0.2538, 0.0002], ["O", "4b", 0.1211, 0.3773, 0.7733], ["O", "4b", 0.1247, 0.1247, 0.2255], ["O", "4b", 0.1218, 0.3776, 0.2257], ["O", "4b", 0.1248, 0.1247, 0.7739], ["O", "4b", 0.3714, 0.1284, 0.2825], ["O", "4b", 0.3712, 0.1283, 0.7175], ["O", "4b", 0.375, 0.3749, 0.2812], ["O", "4b", 0.3754, 0.3742, 0.7188]], "relaxed_in": "r²SCAN+U (U = 1.7 eV on Mn and 2.5 eV on Fe)", "starting_structure": "a calculated one from the Materials Project"}, "ground_state": {"method": "r²SCAN+U", "program": "our DFT code", "energy_above_hull_meV_per_atom": 43, "magnetic_order": "ferrimagnetic"}, "notes_on_the_results": {"notes": ["Within 1.5 eV of the Fermi level the density of states, per eV and atom and averaged over about 0.1 eV, is highest (1.30) at −0.60 eV. It stays above half of that from −1.83 to −0.38 eV, which reaches beyond those 1.5 eV. Unaveraged, it is under 0.002, as in a gap or a very light band, from about +0.77 to +1.02 eV.", "The remaining notes are on the crystal's structure and ground state.", "The electrons with a U may settle in several states, and this is the lowest that a search found in this cell.", "The crystal comes out as a metal with its U, which suits insulators: a U favours moments, and an order of charges or orbitals that would open a gap can be missed."]}, "run_times": {"this_property": ["Our DFT code, r²SCAN+U single point with density of states, 2 runs (40 atoms, 5×5×5 k-mesh, 9×9×9 k-mesh for the density of states, spin-polarised): 13 to 21 min each on 16 vCPUs.", "Of these, the runs added for the analysis of the shells (methods run: r²SCAN+U) used 3.4 vCPU-hours.", "Of these, the runs added for the analysis of the Fermi level (methods run: r²SCAN+U) used 5.6 vCPU-hours.", "A calculation may also rest on runs that weren't added for it."]}}